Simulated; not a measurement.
{"formula": "MgCoRh2C", "space_group": "P4/mmm", "property": "magnetic ground state among collinear orders", "method": {"name": "r²SCAN", "program": "dft", "known_error": "On metals of V to Ni other than oxides and halides in our tests, it told rightly whether a magnet has a net moment or is an antiferromagnet in 82 of 96, made strong magnets' net moments 14% too large on average, and gave moments to 13 of 22 that have no magnetic order. Its competing phases and elements may have used any of our builds. Put on one zero, their energies agreed within 0.13 meV per atom in nine of ten, but about one magnetic run in fifty ended in another state."}, "notes": ["The moments are spins alone, and a site's is that within a sphere whose radius is about 0.4 of its atom's shortest bond.", "r²SCAN puts the magnetic metals Cr, Fe and Co too low in energy beside many of their compounds, so one that has been made can seem unstable, most of all where that element is among its competing phases.", "Plain r²SCAN's moments in the antiferromagnetic metals that we tested were about right where the measured ones are large, but 1 to 2 μB too high where those are about 2 μB or less. Plain r²SCAN also gives moments, small or large, to many metals that have no magnetic order."], "caution": "Some of these results are doubtful; see the notes after them.", "values": {"magnetic_order": "antiferromagnetic", "kind_of_order_is_decided_in_this_method": true, "net_moment_μB_per_formula_unit": 0.0, "site_moments_μB": {"Co": [1.34, -1.34], "Rh": [0.13, -0.13, 0.0], "C": [0.04, -0.04]}, "list_of_orders": [{"order": "the ground state's order (spins opposed in none of the Co–Co pairs at 3.78 Å and half at 4.04 Å)", "energy_meV_per_magnetic_atom": -28}, {"order": "spins opposed in none of the Co–Co pairs at 3.78 Å and all at 4.04 Å", "energy_meV_per_magnetic_atom": -15.5}, {"order": "spins opposed in all of the Co–Co pairs at 3.78 Å and half at 4.04 Å", "energy_meV_per_magnetic_atom": -14.7}, {"order": "parallel spins", "energy_meV_per_magnetic_atom": 0}]}, "structure": {"cell": {"a": 4.043, "c": 3.796}, "sites": [["Mg", "1a", 0, 0, 0], ["Co", "1c", 0.5, 0.5, 0], ["Rh", "2e", 0, 0.5, 0.5], ["C", "1d", 0.5, 0.5, 0.5]], "relaxed_in": "r²SCAN", "starting_structure": "a calculated one from the Alexandria database"}, "ground_state": {"method": "r²SCAN", "program": "dft", "energy_above_hull_meV_per_atom": 38}, "notes_on_the_results": {"notes": ["By their coarse meshes of k-points, the list's energies can be several meV off.", "Spins are parallel out to 3.80 Å, and opposed in half of the Co–Co pairs at 4.04 Å and in half at 5.55 Å. The spins form alternating (100) layers, 4.0 Å apart.", "This is the lowest state found from seven collinear starts. The list's distances and energies, per Co, are from rougher runs with fewer k-points, on the structure relaxed from parallel spins. With the two compared states relaxed and with the full k-points, this state lies 30 meV per Co below parallel spins. The list leaves out further states, from +37 up."]}}